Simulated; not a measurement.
{"formula": "TaIrPd", "space_group": "Cmcm", "property": "plasma frequency and Fermi velocity", "method": {"name": "r²SCAN", "program": "The DFT code and BoltzTraP2 26.3.1", "known_error": "In our tests on 28 metals, its plasma frequencies missed the measured ones by 13% in the median and were mostly too high, most of all in the magnets Fe and FeSn, at 1.7 and 2.6 times the measured."}, "notes": ["BoltzTraP2 interpolated the bands from 987 irreducible k-points. The sums over the Fermi surface are at 300 K, without spin–orbit coupling. The plasma frequency is Drude's, unscreened. All electrons are taken to have one mean free path λ, which isn't calculated. Correlations that make electrons heavier are left out."], "caution": "The crystal's structure or ground state is in some doubt; see the notes after the results.", "structure": {"cell": {"a": 2.991, "b": 14.124, "c": 4.403}, "sites": [["Ta", "4c", 0, 0.1027, 0.25], ["Ir", "4c", 0, 0.4384, 0.25], ["Pd", "4c", 0, 0.7679, 0.25]], "relaxed_in": "r²SCAN", "starting_structure": "a calculated one from the Alexandria database"}, "values": {"plasma_frequency_eV": 3.7, "rms_fermi_velocity_1e5_m_per_s": 5.11, "resistivity_times_mean_free_path_1e-16_ohm_m2": 18.7, "lowest_plasma_frequency_eV": 2.59, "highest_plasma_frequency_eV": 4.58, "resistivity_times_mean_free_path_along_best_axis_1e-16_ohm_m2": 12.3, "resistivity_times_mean_free_path_along_worst_axis_1e-16_ohm_m2": 40.0}, "ground_state": {"method": "r²SCAN", "program": "dft", "energy_above_hull_meV_per_atom": 22, "magnetic_order": "none"}, "notes_on_the_results": {"notes": ["The plasma frequency is 4.58 eV along a, 3.67 along c and 2.59 along b, with a root mean square of 3.70. On their own k-mesh, these sums have 0.31 states per eV and atom at the Fermi level.", "The resistivity times λ is 12.3 × 10⁻¹⁶ Ω m² along a, 18.5 along c and 40.0 along b, with a harmonic mean of 18.7.", "The remaining notes are on the crystal's structure and ground state.", "The crystal's relaxation moved far from the starting structure."]}, "run_times": {"this_property": ["r²SCAN single point with band energies, 3 runs (6 atoms, 480 k-points): from 16 s (bands at 170 k-points) to 19 s (bands at 320 k-points) on 4 vCPUs (AMD EPYC), summing to 51 s.", "r²SCAN single point with band energies, 2 runs (6 atoms, 480 k-points): 6 s (bands at 390 k-points) and 12 s (bands at 987 k-points) on 16 vCPUs (AMD EPYC).", "BoltzTraP2, band interpolation and Boltzmann transport, 3 runs (6 atoms, 8 bands): from 6 s (390 irreducible k-points) to 8 s (987 irreducible k-points) on 4 vCPUs (AMD EPYC), summing to 21 s.", "Together these used 9.6 vCPU-minutes."]}}